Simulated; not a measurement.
{"formula": "Li3TlCl6", "space_group": "R3", "property": "Bader charges", "method": {"name": "r²SCAN, with Bader's analysis of the density", "program": "our DFT code", "known_error": "In our tests on over 100 crystals, our DFT code's and VASP's mean charges of an element differed by 0.01 e in the median, and by about 0.3 e at most, in perchlorates, where our DFT code's match a calculation with all the electrons."}, "notes": ["A Bader charge is not an oxidation state: in a salt it's usually smaller, and in an alloy it also counts how the atoms share the space.", "Our own script averages the atoms' charges, and gives any maximum of the density on a bond between two like atoms of a non-metal or metalloid to those atoms.", "The values leave out spin–orbit coupling.", "The remaining notes are on the crystal's structure and ground state.", "The gap of a halide in r²SCAN is typically 25 to 35% too narrow, by our tests."], "structure": {"cell": {"a": 6.445, "c": 17.718}, "sites": [["Li", "3a", 0, 0, 0], ["Li", "3a", 0, 0, 0.2035], ["Li", "3a", 0, 0, 0.4979], ["Tl", "3a", 0, 0, 0.6916], ["Cl", "9b", 0.0031, 0.3129, 0.097], ["Cl", "9b", 0.008, 0.6886, 0.5956]], "relaxed_in": "r²SCAN", "starting_structure": "a calculated one from the Alexandria database"}, "values": {"mean_charges_e": {"Li": 0.92, "Tl": 1.41, "Cl": -0.69}, "mean_basin_volumes_Å3": {"Li": 3.8, "Tl": 17.8, "Cl": 30.5}}, "ground_state": {"method": "r²SCAN", "program": "our DFT code", "energy_above_hull_meV_per_atom": 11, "magnetic_order": "none"}, "run_times": {"this_property": ["Our DFT code, r²SCAN single point with Bader charges (10 atoms, 6×6×6 k-mesh): 20 s on 4 vCPUs (Intel Xeon)."]}}